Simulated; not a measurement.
{"formula": "KCuPaS4", "space_group": "P2_1/m", "property": "Bader charges", "method": {"name": "r²SCAN, with Bader's analysis of the density", "program": "our DFT code", "known_error": "In our tests on over 100 crystals, our DFT code's and VASP's mean charges of an element differed by 0.01 e in the median, and by about 0.3 e at most, in perchlorates, where our DFT code's match a calculation with all the electrons."}, "notes": ["Sites are numbered by element in the order of the structure's list, and are given only where an element's atoms differ by 0.05 e or more.", "A Bader charge is not an oxidation state: in a salt it's usually smaller, and in an alloy it also counts how the atoms share the space.", "Our own script averages the atoms' charges, and gives any maximum of the density on a bond between two like atoms of a non-metal or metalloid to those atoms.", "Electrons between the atoms, as in an electride, count as an atom's unless the density has a maximum there.", "The values leave out spin–orbit coupling.", "The remaining notes are on the crystal's structure and ground state.", "Few compounds of Pa have been made, so a missing competing phase is likelier than usual."], "structure": {"cell": {"a": 6.641, "b": 5.644, "c": 8.864, "beta": 107.83}, "sites": [["K", "2e", 0.2476, 0.25, 0.4476], ["Cu", "2e", 0.7394, 0.25, 0.8241], ["Pa", "2e", 0.2322, 0.25, 0.938], ["S", "2e", 0.9309, 0.25, 0.0836], ["S", "2e", 0.9472, 0.25, 0.6667], ["S", "4f", 0.4812, 0.5171, 0.7973]], "relaxed_in": "r²SCAN", "starting_structure": "a calculated one from the Alexandria database"}, "values": {"mean_charges_e": {"K": 0.84, "Cu": 0.51, "Pa": 2.31, "S": -0.92}, "charges_of_unlike_sites_e": {"S1": -1.02, "S2": -1.01, "S3": -0.82}, "mean_basin_volumes_Å3": {"K": 21.2, "Cu": 12.4, "Pa": 18.3, "S": 26.6}}, "ground_state": {"method": "r²SCAN", "program": "our DFT code", "energy_above_hull_meV_per_atom": 27, "magnetic_order": "none"}, "run_times": {"this_property": ["Our DFT code, r²SCAN single point with Bader charges (14 atoms, 288 k-points): 40 s on 16 vCPUs (Intel Xeon)."]}}